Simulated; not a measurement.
{"formula": "BaThN2", "space_group": "P6_3/mmc", "property": "effective masses", "method": {"name": "r²SCAN without spin–orbit coupling or phonons, as the bare bands' conductivity masses, averaged over each edge's carriers at 300 K", "program": "The DFT code and BoltzTraP2 26.3.1", "known_error": "We have no test on the bands of thorium, whose masses depend strongly on the functional."}, "notes": ["A carrier's mass is the harmonic mean over directions.", "The distance to the next band is the least at one k-point, among the states within 0.1 eV of the edge.", "In reality an actinide's 5f bands are much changed by spin–orbit coupling and by correlation, which are left out, so the figures for any edge that is made of them are only a rough guide."], "caution": "Some of these results are doubtful; see the notes after them.", "values": {"electron_mass_mₑ": 0.46, "electron_masses_by_direction_mₑ": {"in the ab plane": 0.53, "along c": 0.36}, "electron_density_of_states_mass_mₑ": 0.98, "effective_density_of_conduction_states_at_300_K_per_cm3": 2.4e+19, "conduction_bottom_at": "M", "distance_to_the_next_conduction_band_eV": 0.98, "hole_mass_mₑ": 0.76, "hole_masses_by_direction_mₑ": {"in the ab plane": 0.79, "along c": 0.72}, "hole_density_of_states_mass_mₑ": 1.2, "effective_density_of_valence_states_at_300_K_per_cm3": 3.1e+19, "valence_top_at": "K", "distance_to_the_next_valence_band_eV": 0.52}, "structure": {"cell": {"a": 3.754, "c": 12.872}, "sites": [["Ba", "2c", "1/3", "2/3", 0.25], ["Th", "2a", 0, 0, 0], ["N", "4f", "1/3", "2/3", 0.5981]], "relaxed_in": "r²SCAN", "starting_structure": "a calculated one from the Materials Project"}, "ground_state": {"method": "r²SCAN", "program": "dft", "energy_above_hull_meV_per_atom": 0, "magnetic_order": "none"}, "notes_on_the_results": {"notes": ["The gap of these bands, 0.67 eV, is well under HSE06's with spin–orbit coupling, 1.17, so their edges may be other states than the real ones, or have other shapes.", "The remaining notes are on the crystal's structure and ground state.", "At its size, the gap in r²SCAN is typically 20 to 40% too narrow, by our tests, and can be under half the real one."]}, "run_times": {"this_property": ["r²SCAN single point with band energies, 4 runs (8 atoms, 192 k-points): from 9 s (bands at 21 k-points) to 13 s (bands at 146 k-points) on 4 vCPUs (Intel Xeon), summing to 45 s.", "r²SCAN single point with band energies, 2 runs (8 atoms, 192 k-points, bands at 320 k-points): 9 to 10 s each on 16 vCPUs (Intel Xeon).", "BoltzTraP2, band interpolation and Boltzmann transport (8 atoms, 5 bands, 296 irreducible k-points): 33 s on 4 vCPUs (AMD EPYC).", "Together these used 10 vCPU-minutes."]}}